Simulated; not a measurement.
{"formula": "CsZnMnF6", "space_group": "Imma", "property": "magnetic ground state among collinear orders", "method": {"name": "r²SCAN+U (U = 1.7 eV on Mn)", "program": "dft", "known_error": "On oxides and halides with a U in our tests, it told rightly whether a magnet has a net moment or is an antiferromagnet in 158 of 184, missed measured ordered moments by 0.3 μB on average, and gave an order to 10 of 11 that really have none. Its competing phases and elements may have used any of our builds. Put on one zero, their energies agreed within 0.13 meV per atom in nine of ten, but about one magnetic run in fifty ended in another state."}, "notes": ["The moments are spins alone, and a site's is that within a sphere whose radius is about 0.4 of its atom's shortest bond.", "In our tests on five chlorides and bromides, the gap in r²SCAN with a U was up to 1.5 eV too narrow. We have tested no fluoride, whose gap may be several eV too narrow."], "caution": "Some of these results are doubtful; see the notes after them.", "values": {"magnetic_order": "antiferromagnetic", "kind_of_order_is_decided_in_this_method": true, "net_moment_μB_per_formula_unit": 0.0, "site_moments_μB": {"Mn": [3.31, -3.31]}, "list_of_orders": [{"order": "the ground state's order (spins opposed in all of the Mn–Mn pairs at 3.85 Å, none at 6.26 Å and none at 7.17 Å)", "energy_meV_per_magnetic_atom": -23}, {"order": "spins opposed in all of the Mn–Mn pairs at 3.85 Å, half at 6.26 Å and all at 7.17 Å", "energy_meV_per_magnetic_atom": -22}, {"order": "spins opposed in all of the Mn–Mn pairs at 3.85 Å, all at 6.26 Å and none at 7.17 Å", "energy_meV_per_magnetic_atom": -22}, {"order": "spins opposed in half of the Mn–Mn pairs at 3.85 Å, half at 6.26 Å and all at 7.17 Å", "energy_meV_per_magnetic_atom": -10.9}, {"order": "parallel spins", "energy_meV_per_magnetic_atom": 0}]}, "structure": {"cell": {"a": 7.166, "b": 7.692, "c": 10.259}, "sites": [["Cs", "4e", 0, 0.25, 0.6214], ["Zn", "4c", 0.25, 0.25, 0.25], ["Mn", "4a", 0, 0, 0], ["F", "4e", 0, 0.25, 0.3238], ["F", "4e", 0, 0.25, 0.9216], ["F", "16j", 0.1872, 0.0563, 0.1198]], "relaxed_in": "r²SCAN+U (U = 1.7 eV on Mn)", "starting_structure": "a calculated one from the Alexandria database"}, "ground_state": {"method": "r²SCAN+U", "program": "dft", "energy_above_hull_meV_per_atom": 2}, "notes_on_the_results": {"notes": ["By their coarse meshes of k-points, the list's energies can be several meV off.", "Spins are opposed in all of the Mn–Mn pairs at 3.85 Å. The spins form alternating (010) layers, 3.8 Å apart.", "This is the lowest state found from eight collinear starts. The list's distances and energies, per Mn, are from rougher runs with fewer k-points, on the structure relaxed from parallel spins. With the full k-points, and relaxed only where that promised a gain, this state lies 23 meV per Mn below parallel spins. Relaxing this order promised next to no gain, so its structure is the one to which the parallel start relaxed. The list leaves out further states, from −10.9 up.", "The electrons with a U may settle in several states, and this is the lowest that a search found in this cell."]}}